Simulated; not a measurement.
{"formula": "Sr2BiSbO6", "space_group": "C2/m", "property": "refractive index and optical absorption", "method": {"name": "r²SCAN by independent particles, moved to HSE06's gap, without excitons, local fields, phonons or spin–orbit coupling", "program": "dft", "known_error": "In our tests on 54 crystals with direct gaps over 1.2 eV, it missed the refractive index measured below the gap by 3% on average, while Abbe numbers were about a quarter too high, and absorption near the edge was often only half the measured."}, "notes": ["The onsets share the error of HSE06's gap. In our tests on 56 compounds of Tl, Pb or Bi, HSE06 without spin–orbit coupling missed the measured gap by 0.5 eV on average, and was usually too wide.", "Coordinates of k are in the reciprocal axes of the conventional cell.", "The remaining notes are on the crystal's structure and ground state.", "With spin–orbit coupling a gap in r²SCAN is usually too narrow, so it needn't be nearer the real one than the gap without."], "caution": "Some of these results are doubtful; see the notes after them.", "values": {"refractive_index_at_long_wavelengths": 2.1, "electronic_permittivity": 4.4, "refractive_index_at_589_nm": 2.17, "refractive_index_at_589_nm_by_polarisation": {"along b": 2.15, "at 5° from a": 2.16, "nearly perpendicular to the ab plane": 2.2}, "birefringence_at_long_wavelengths": 0.051, "birefringence_at_589_nm": 0.057, "abbe_number": 20, "onset_of_direct_absorption_at_1_per_μm_eV": 4.0, "onset_above_band_gap_eV": 0.85, "onset_of_direct_absorption_at_10_per_μm_eV": 4.06, "direct_absorption_at_589_nm_per_μm": 0, "efficiency_of_an_ideal_solar_cell_0.5_μm_thick_by_direct_absorption_percent": 0.0}, "structure": {"cell": {"a": 10.149, "b": 5.91, "c": 5.977, "beta": 124.51}, "sites": [["Sr", "4i", 0.246, 0, 0.7297], ["Bi", "2a", 0, 0, 0], ["Sb", "2d", 0, 0.5, 0.5], ["O", "4i", 0.2732, 0, 0.173], ["O", "8j", 0.0576, 0.2641, 0.3309]], "relaxed_in": "r²SCAN", "starting_structure": "a calculated one from the Alexandria database"}, "ground_state": {"method": "r²SCAN", "program": "dft", "energy_above_hull_meV_per_atom": 18, "magnetic_order": "none"}, "notes_on_the_results": {"notes": ["Every transition is moved up by 0.67 eV, which makes the least direct gap 4.00 eV, as in HSE06. The band gap in HSE06 is 3.16 eV, and without phonons nothing is absorbed between the two.", "The transition across r²SCAN's least direct gap, at the zone-boundary point k = (0, 0, 0.5), is allowed: its Kane energy 2|p|²/m is 2.73 eV, as a mean over polarisations.", "The polarisations' onsets lie close together: their spread, from where one reaches 1 per μm to where all do, is 0.02 eV.", "Up to 11 eV, the mean ε₂, smoothed, has peaks of 4.4 at 4.4 eV, 5.6 at 5.9 eV, 4.2 at 7.3 eV and 4.3 at 9.8 eV.", "Sunlight (AM1.5G) offers 1.2 mA/cm² above the band gap of 3.16 eV, of which a film 500 nm thick on a mirror, with no reflection at its front, absorbs 0.0 by direct transitions. With only the radiative loss of a perfect absorber with that gap, a film's efficiency would be 0.0%. With so indirect a gap a real film also absorbs with a phonon's help, as silicon does, and could be far more efficient.", "Spin–orbit coupling, which is left out, narrows the least direct gap by 0.28 eV, and may move the onsets by as much. A solar cell's efficiency could be far from this one.", "The remaining notes are on the crystal's structure and ground state.", "Another structure of this formula, one from Alexandria in space group P2_1/c, lies 13 meV per atom below the crystal.", "Without spin–orbit coupling, a wide gap in r²SCAN of an oxide of Bi is typically within about 10% of the measured edge of absorption."]}, "run_times": {"this_property": ["HSE06 single point (10 atoms, 4×4×4 k-mesh): 11 s on 16 vCPUs (AMD EPYC).", "r²SCAN single point with independent-particle optics, 2 runs (10 atoms, 5×5×5 k-mesh): 15 s (1 k-point for the optics, 27 empty bands) and 5.2 min (42 empty bands) on 4 vCPUs (AMD EPYC).", "Together these used 25 vCPU-minutes."]}}